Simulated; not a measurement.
{"formula": "CaSi2O5", "space_group": "P-1", "property": "Seebeck coefficient against doping and temperature", "of": {"carriers": "electrons"}, "method": {"name": "Boltzmann equation at a constant relaxation time, on HSE06's bands with spin–orbit coupling, as our own script fitted them to its levels and r²SCAN's", "program": "The DFT code and BoltzTraP2 26.3.1"}, "notes": ["BoltzTraP2 interpolated the bands from 279 k-points that symmetry leaves distinct, and misses further points near the edges by about 1 meV.", "Each mass is that of one parabolic band with as many electrons and the same conductivity or Seebeck coefficient.", "The values without an axis are for grains of all orientations side by side. In so low a symmetry the axes are the conductivity's principal ones, which are found anew at each doping and temperature.", "While one sign of carrier conducts, the coefficient depends on how the relaxation time changes with energy, and not on its length. The second set of values has scattering in proportion to the density of states, which in doped crystals missed measurements by more, nearly always falling short, and sometimes had the wrong sign.", "The highest power factor is sought among the dopings of 10¹⁷ to 10²¹ per cm³ that give the coefficient the carriers' own sign, and leave the Fermi level within 0.5 eV of the gap.", "Doping only moves the Fermi level in the static crystal's bands, which is crude at 10²¹ per cm³. Phonon drag and polarons are left out, and whether the crystal can be so doped or so heated isn't calculated.", "The remaining notes are on the crystal's structure and ground state.", "The measured crystal that matches it was made under high pressure, and may be only metastable at normal pressure.", "The gap in r²SCAN is typically 20 to 30% too narrow, by our tests."], "caution": "Some of these results are doubtful; see the notes after them.", "structure": {"cell": {"a": 6.52, "b": 7.243, "c": 7.55, "alpha": 69.52, "beta": 81.62, "gamma": 84.79}, "sites": [["Ca", "2i", 0.113, 0.5291, 0.2134], ["Ca", "2i", 0.318, 0.9587, 0.3202], ["Si", "1a", 0, 0, 0], ["Si", "1h", 0.5, 0.5, 0.5], ["Si", "2i", 0.1581, 0.1841, 0.5785], ["Si", "2i", 0.3, 0.7468, 0.778], ["Si", "2i", 0.3739, 0.3015, 0.93], ["O", "2i", 0.025, 0.8477, 0.2417], ["O", "2i", 0.0696, 0.199, 0.387], ["O", "2i", 0.1204, 0.8054, 0.9339], ["O", "2i", 0.2167, 0.496, 0.9002], ["O", "2i", 0.2496, 0.3998, 0.5386], ["O", "2i", 0.2537, 0.1002, 0.9853], ["O", "2i", 0.3263, 0.9985, 0.6338], ["O", "2i", 0.3846, 0.6893, 0.5809], ["O", "2i", 0.4499, 0.6573, 0.2554], ["O", "2i", 0.4779, 0.2761, 0.1231]], "relaxed_in": "r²SCAN", "starting_structure": "a measured one from the Crystallography Open Database"}, "values": {"net_doping_per_cm3": [1e+18, 1e+19, 1e+20, 1e+21], "seebeck_coefficient_microvolt_per_K": {"300 K": [-392, -202, -63, null], "600 K": [-482, -287, -116, null], "900 K": [-536, -339, -157, null]}, "seebeck_coefficient_with_scattering_by_density_of_states_microvolt_per_K": {"300 K": [-343, -160, -40, null], "600 K": [-433, -240, -80, null], "900 K": [-485, -289, -114, null]}, "seebeck_coefficient_by_axis_microvolt_per_K": {"best conducting": {"300 K": [-392, -203, -63, null], "600 K": [-483, -288, -117, null], "900 K": [-537, -340, -159, null]}, "second": {"300 K": [-392, -202, -63, null], "600 K": [-482, -286, -115, null], "900 K": [-535, -338, -156, null]}, "third": {"300 K": [-392, -202, -63, null], "600 K": [-482, -286, -115, null], "900 K": [-535, -338, -156, null]}}, "conductivity_over_relaxation_time_1e18_per_ohm_m_s": {"300 K": [0.061, 0.61, 5.8, null], "600 K": [0.059, 0.59, 5.7, null], "900 K": [0.057, 0.57, 5.5, null]}, "conductivity_over_relaxation_time_by_axis_1e18_per_ohm_m_s": {"best conducting": {"300 K": [0.066, 0.66, 6.3, null], "600 K": [0.065, 0.64, 6.2, null], "900 K": [0.063, 0.63, 6.1, null]}, "second": {"300 K": [0.059, 0.58, 5.5, null], "600 K": [0.057, 0.57, 5.4, null], "900 K": [0.055, 0.55, 5.3, null]}, "third": {"300 K": [0.058, 0.58, 5.5, null], "600 K": [0.056, 0.56, 5.4, null], "900 K": [0.054, 0.54, 5.2, null]}}, "fermi_level_above_the_conduction_band_bottom_eV": {"300 K": [-0.05, 0.02, 0.16, null], "600 K": [-0.16, -0.03, 0.15, null], "900 K": [-0.29, -0.1, 0.13, null]}, "conductivity_mass_in_electron_masses": {"300 K": [0.46, 0.46, 0.49, null], "600 K": [0.48, 0.48, 0.5, null], "900 K": [0.49, 0.49, 0.51, null]}, "seebeck_mass_in_electron_masses": {"300 K": [0.45, 0.45, 0.46, null], "600 K": [0.46, 0.46, 0.46, null], "900 K": [0.46, 0.46, 0.47, null]}, "highest_power_factor_over_relaxation_time_1e10_W_per_m_K2_s": {"300 K": 2.8, "600 K": 7.7, "900 K": 14}, "doping_at_that_power_factor_per_cm3": {"300 K": 3e+19, "600 K": 7e+19, "900 K": 1e+20}, "seebeck_coefficient_at_that_power_factor_microvolt_per_K": {"300 K": -131, "600 K": -135, "900 K": -134}, "gap_of_these_bands_eV": 6.94}, "ground_state": {"method": "r²SCAN", "program": "dft", "energy_above_hull_meV_per_atom": 62, "magnetic_order": "none"}, "notes_on_the_results": {"notes": ["The bands are r²SCAN's, corrected by a fit to HSE06's own levels at 37 k-points. Near the edges the fit misses a point that is left out of it by about 4 meV, on average.", "The bands have a gap of 6.94 eV, against a gap of 5.86 eV in r²SCAN with spin–orbit coupling.", "Within 0.3 eV of their bottom, the conduction bands have minima at Γ (one valley).", "A null Seebeck coefficient at one doping is where the Fermi level would lie over 0.5 eV beyond the gap, which wasn't calculated."], "on_the_method": {"known_error": "In our only tests with gaps over 1 eV in r²SCAN, on three oxides and TiCoSb, whose gaps reach 2.2 eV, it fell short of all 14 measured coefficients, typically by a third."}}, "run_times": {"this_property": ["r²SCAN+SOC single point with band energies, 7 runs (32 atoms, 36 k-points): from 23 s (bands at 7 k-points) to 86 s (bands at 61 k-points) on 16 vCPUs (AMD EPYC), summing to 6.7 min.", "Gaussian-process model of a hybrid's correction to the bands, 3 runs: 2 to 3 s each on 4 vCPUs (AMD EPYC), summing to 8 s.", "HSE06+SOC single point with band energies, 3 runs (32 atoms, 12 k-points, light settings): from 96 s (bands at 9 k-points) to 2.2 min (bands at 12 k-points) on 32 vCPUs (AMD EPYC), summing to 5.7 min.", "BoltzTraP2, band interpolation and Boltzmann transport (32 atoms, 13 bands, 279 irreducible k-points): 7 s on 4 vCPUs (AMD EPYC).", "BoltzTraP2, band interpolation and search for valleys (32 atoms, 13 bands, 279 irreducible k-points): 4 s on 4 vCPUs (AMD EPYC).", "Together these used 4.9 vCPU-hours."]}}